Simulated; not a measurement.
{"formula": "Sc2RhZn", "space_group": "Pmma", "property": "optical response and colour of a metal", "method": {"name": "r²SCAN", "program": "dft", "known_error": "In our tests on 21 metals, its reflectance near 633 nm missed the measured one by 4 percentage points in the median, but by 19 to 28 in copper, TiN and AuAl₂, and in an earlier test by 38 in VN."}, "notes": ["The spectrum is that of independent particles, without local fields or spin–orbit coupling. The free electrons' damping isn't calculated, but taken as 0.1 eV. The transitions between bands are smeared by 0.1 eV, and their lifetimes, which would smooth peaks and dips, are left out.", "A reflectance is a flat surface's at normal incidence, and the colour is that of its mirror reflection in daylight. They and ε are means over polarisations. The film is free-standing and has that mean ε, and the sunlight is AM1.5G. The sphere is far smaller than the wavelength, and a value for a range is a mean over photon energy.", "The lowest plasmon is taken as the first energy at which ε₁ rises through zero with an ε₂ under 2, or under 5 if that zero is sharp. The strongest peak of energy loss can lie far higher. Over 8 eV ε₁ often grazes zero, so the plasmon can be many eV wide, and another zero could have counted. Its energy hasn't been tested against measurement."], "caution": "The crystal's structure or ground state is in some doubt; see the notes after the results.", "values": {"unscreened_plasma_energy_of_free_electrons_eV": 4.15, "least_unscreened_plasma_energy_over_polarisations_eV": 3.21, "polarisation_of_plasmon_and_onset": "along b", "lowest_plasmon_eV": 12.88, "interband_onset_eV": null, "reflectance_percent": {"450 nm": 38, "550 nm": 44, "633 nm": 52, "650 nm": 54}, "permittivity_at_633_nm": {"ε1": -3.8, "ε2": 12}, "interband_ε2": {"0.5 eV": 66, "0.75 eV": 41, "1 eV": 31, "1.25 eV": 24, "1.5 eV": 19, "2 eV": 12, "3 eV": 9.7, "5 eV": 10}, "plasmonic_quality_−ε1/ε2_at_633_nm": 0.31, "colour_CIELAB": {"L*": 73, "a*": 4, "b*": 8, "C*": 9}, "sunlight_absorbed_by_an_opaque_piece_percent": 43, "daylight_through_a_10_nm_film_percent": 39, "width_of_hyperbolic_range_eV": 0.0, "absorption_of_a_small_sphere_in_water_um2_per_um3": {"400 to 700 nm": 21, "700 to 1350 nm": 6.6}, "mean_interband_ε2_from_800_to_2500_nm": 34}, "structure": {"cell": {"a": 4.626, "b": 3.289, "c": 9.183}, "sites": [["Sc", "2e", 0.25, 0, 0.1175], ["Sc", "2e", 0.25, 0, 0.6334], ["Rh", "2f", 0.25, 0.5, 0.8732], ["Zn", "2f", 0.25, 0.5, 0.374]], "relaxed_in": "r²SCAN", "starting_structure": "a guess, made by putting other elements into another crystal's structure, and relaxing or resizing it with learned potentials"}, "ground_state": {"method": "r²SCAN", "program": "dft", "energy_above_hull_meV_per_atom": 10, "magnetic_order": "none"}, "notes_on_the_results": {"notes": ["The free electrons' plasma energy is 4.15 eV (4.0 along a, 5.1 along b and 3.2 along c). The plasmon is given for light polarised along b, where the crystal conducts best. That polarisation's ε₁ first rises through zero at 2.15 eV, but with an ε₂ of 8.8 that is too damped to count as a plasmon. The lowest zero that is sharp, or has little loss, is the plasmon at 12.88 eV.", "Up to 8 eV, the mean ε₂ of the transitions between bands has a local peak of 15 at 4.2 eV. For light polarised along b, the ε₂ of the transitions between bands is already over 1 at 0.3 eV, the lowest energy that is looked at, so no onset is given. A clear window, in which it stays under 1 just above the plasmon, is looked for only where the plasmon lies under 5 eV.", "At 633 nm, depending on the polarisation, it reflects 49% along a, 50% along b and 58% along c, a contrast of 9 points.", "The absorption of a small sphere of it in water has no strong, clear peak between 0.5 and 5 eV, but rises to 51 μm² per μm³ by 5 eV. The sphere's plasmon needs ε₁ near −3.5 and a small ε₂.", "From 2.16 eV to 2.81 eV, ε₁ is negative for one polarisation and positive for another, and that is the widest of several such stretches. But to count as hyperbolic it has to be larger in size than ε₂ in both, and no such range is 0.05 eV wide. Within that stretch it comes nearest at 2.38 eV, where ε is 0.85 + 10i along a, 1.4 + 8.6i along b and −1.8 + 11i along c.", "The remaining notes are on the crystal's structure and ground state.", "Learned potentials relaxed some other structures of this formula and put them higher, and DFT didn't calculate them, so one may still be lower."]}, "run_times": {"this_property": ["r²SCAN single point with independent-particle optics (8 atoms, 420 k-points, 210-point k-mesh for the optics, 125 bands, k·p interpolation between the k-points): 1.8 min on 4 vCPUs (AMD EPYC)."]}}